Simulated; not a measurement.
{"formula": "Mn3Si", "space_group": "Fm-3m", "property": "surface energy and work function", "of": {"face": "(1 1 0)", "termination": "Mn3Si, with Mn3Si at 2.00 Å beneath it as cut"}, "method": {"name": "r²SCAN on a slab", "program": "dft", "known_error": "In our r²SCAN tests on four faces of Fe and Ni, work functions were 0.25 to 1.0 eV too low, and Fe's mean surface energy matched measurement; other magnets' are untested."}, "notes": ["The slab was started in the crystal's magnetic order, and no other was tried at the face.", "The surface stress is rough: in our test on one face of a metal, it went from 0.8 to 1.9 N/m with the mesh and the thickness.", "The moments are sizes, for each element's outermost atoms, however deep those lie. Each is within a sphere whose radius is about 0.4 of its atom's shortest bond, so a change in that bond at the face changes the value by that alone.", "The cut breaks 35.5 Mn–Mn (2.44 to 2.82 Å) and 35.5 Mn–Si (2.44 to 2.82 Å) bonds per nm², for the two new faces together.", "The slab is bare and stoichiometric. A learned potential (PET-OMat) chose its cut and starting positions, from which r²SCAN relaxed it. A reconstruction may have been missed, and no other thickness was tried.", "The remaining notes are on the crystal's structure and ground state.", "A real form can lie above another if it is made at high pressure or temperature. DFT can also misrank two forms, as r²SCAN puts rutile above anatase, and hcp Co above bcc.", "r²SCAN can give a metal moments that are too large, or that the real one lacks, and can choose the wrong order.", "r²SCAN's large moments on Mn made several metals' volumes over 5% too large in our tests."], "caution": "The crystal's structure or ground state is in some doubt; see the notes after the results.", "structure": {"cell": {"a": 5.645}, "sites": [["Mn", "4a", 0, 0, 0], ["Mn", "8c", 0.25, 0.25, 0.25], ["Si", "4b", 0.5, 0.5, 0.5]], "relaxed_in": "r²SCAN", "starting_structure": "a measured one from the Crystallography Open Database", "slab": {"atoms": 24, "thickness_A": 12.0, "surface_cell": {"a": 3.99, "b": 5.64, "gamma": 90.0}}}, "values": {"surface_energy_J_per_m2": 1.78, "work_function_eV": 4.74, "tensile_surface_stress_averaged_over_directions_N_per_m": -1.1, "outer_atoms_move_out_from_slab_middle_A": {"Mn": 0.11, "Si": 0.04}, "moment_within_spheres_of_topmost_atoms_μB": {"Mn": 3.31}, "their_moment_within_spheres_in_the_crystal_μB": {"Mn": {"least": 1.09, "greatest": 3.08}}}, "ground_state": {"method": "r²SCAN", "program": "dft", "energy_above_hull_meV_per_atom": 80, "magnetic_order": "ferrimagnetic"}, "notes_on_the_results": {"notes": ["The remaining notes are on the crystal's structure and ground state.", "The crystal lies 80 meV per atom above another structure of this formula, one from our own calculations in space group I4/mmm."]}, "run_times": {"this_property": ["The learned potential PET-OMat, first guess at the structure, which DFT may not use (4 atoms): 9 s on 4 vCPUs (Intel Xeon).", "The learned potential PET-OMat, screening and relaxations of candidate slabs, 3 runs (at most 96 atoms): from 19 s (1 face) to 53 s (7 faces) on 16 vCPUs, summing to 99 s.", "r²SCAN relaxation in a fixed cell, 3 runs (spin-polarised, cell with vacuum): from 2.4 min (16 atoms, 100 k-points, 4 steps) to 7.8 min (24 atoms, 70 k-points, 7 steps) on 16 vCPUs (AMD EPYC), summing to 14 min.", "r²SCAN single point, 3 runs (spin-polarised, cell with vacuum): from 70 s (16 atoms, 196 k-points) to 1.9 min (24 atoms, 140 k-points) on 16 vCPUs (AMD EPYC), summing to 4.4 min.", "r²SCAN single point, 3 runs (4 atoms, spin-polarised): from 94 s (3,920 k-points) to 3.1 min (4,620 k-points) on 4 vCPUs (AMD EPYC), summing to 6.5 min.", "Together these used 5.7 vCPU-hours.", "These runs were for 3 cuts of its faces together."]}}